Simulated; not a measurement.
{"formula": "Ag2NiF6", "space_group": "P4_2/mnm", "property": "phonon spectrum", "method": {"name": "harmonic phonons by finite displacements in r²SCAN+U", "program": "Our DFT code for the forces and phonopy 4.13 for the interpolation, with our own scripts for the force constants and sums", "known_error": "In our tests of r²SCAN, 11 of 136 crystals with a measured structure had an imaginary mode, and in 7 crystals whose lowest mode was at 20i to 73i cm⁻¹, VASP's lay within 9 cm⁻¹ of it."}, "notes": ["The force constants are from frozen waves at 6 distinct wavevectors, on a superlattice that is at least 9 Å across.", "The electrons are smeared by 0.15 eV, which weakens any anomaly that comes from the Fermi surface.", "The zone's boundary is listed only where a wave doubles the cell.", "The forces are those of its calculated ferrimagnetic order at 0 K.", "r²SCAN can invent an imaginary mode in a magnetic metal: in our test it gave a stable ferromagnet (hcp Co) a large one, in two programs.", "The k-points can move a metal's low modes far: in our tests a denser mesh raised one by half in one metal, and made a large imaginary one real in another.", "The dispersion's lines are in the reciprocal axes of the conventional cell, and run from Γ up to the wave that doubles the primitive cell. A point with * is interpolated, which is least sure for the lowest branches, and can make a real mode imaginary. On a superlattice under 10 Å across, a low mode with * can be off by half or more, as one was in our test of HfVGe.", "A negative frequency is an imaginary one.", "The remaining notes are on the crystal's structure and ground state.", "r²SCAN+U can choose the wrong magnetic order, or give one to a crystal that really has none."], "caution": "Some of these results are doubtful; see the notes after them.", "values": {"has_imaginary_modes": true, "most_imaginary_frequency_cm-1": -98, "most_imaginary_at": "M", "highest_frequency_cm-1": 498, "optical_frequencies_at_gamma_cm-1": [-86, -86, 27, 42, 42, 73, 78, 78, 121, 136, 136, 140, 140, 146, 148, 165, 165, 168, 168, 168, 169, 170, 205, 205, 205, 211, 213, 233, 233, 250, 250, 269, 269, 282, 287, 290, 308, 312, 320, 379, 384, 384, 394, 394, 406, 416, 430, 435, 444, 452, 452], "frequencies_at_zone_boundary_cm-1": {"M": [-98, -98, 14, 14, 62, 62, 80, 80, 93, 93, 102, 102, 108, 108, 141, 141, 141, 141, 145, 145, 155, 155, 155, 155, 184, 184, 191, 191, 245, 245, 251, 251, 268, 268, 274, 274, 277, 277, 291, 291, 309, 309, 384, 384, 394, 394, 415, 415, 420, 420, 436, 436, 452, 452], "A": [-88, -88, 22, 22, 68, 68, 76, 76, 105, 105, 108, 108, 112, 112, 129, 129, 129, 129, 141, 141, 155, 155, 164, 164, 194, 194, 201, 201, 209, 209, 256, 256, 261, 261, 272, 272, 293, 293, 294, 294, 306, 306, 380, 380, 396, 396, 416, 416, 420, 420, 437, 437, 452, 452], "Z": [-67, -67, 25, 25, 52, 52, 78, 78, 81, 81, 90, 90, 91, 91, 147, 147, 148, 148, 159, 159, 167, 167, 172, 172, 199, 199, 201, 201, 210, 210, 224, 224, 240, 240, 280, 280, 286, 286, 301, 301, 314, 314, 379, 379, 391, 391, 397, 397, 426, 426, 440, 440, 452, 452], "X": [-47, -47, 64, 64, 78, 78, 87, 87, 97, 97, 104, 104, 133, 133, 141, 141, 142, 142, 144, 144, 174, 174, 178, 178, 201, 201, 202, 202, 205, 205, 232, 232, 250, 250, 274, 274, 280, 280, 292, 292, 302, 302, 354, 354, 361, 361, 382, 382, 452, 452, 466, 466, 496, 496], "R": [-22, -22, 63, 63, 72, 72, 85, 85, 101, 101, 116, 116, 126, 126, 144, 144, 147, 147, 150, 150, 168, 168, 176, 176, 200, 200, 201, 201, 204, 204, 219, 219, 259, 259, 262, 262, 293, 293, 295, 295, 300, 300, 345, 345, 367, 367, 382, 382, 452, 452, 467, 467, 498, 498]}, "dispersion_cm-1": {"(ζ, 0, 0)": {"ζ = 0": [-86, -86, 0, 0, 0, 27, 42, 42, 73, 78, 78, 121, 136, 136, 140, 140, 146, 148, 165, 165, 168, 168, 168, 169, 170, 205, 205, 205, 211, 213, 233, 233, 251, 251, 269, 269, 282, 287, 290, 308, 312, 320, 379, 384, 384, 395, 395, 406, 416, 430, 435, 444, 452, 452], "ζ = 1/4*": [-64, -63, 51, 52, 59, 62, 66, 74, 78, 80, 84, 118, 118, 130, 133, 141, 146, 155, 156, 157, 166, 168, 177, 178, 188, 196, 197, 207, 214, 221, 228, 234, 248, 250, 269, 274, 280, 285, 289, 303, 307, 309, 366, 368, 368, 374, 384, 400, 436, 444, 448, 448, 479, 484], "ζ = 1/2": [-47, -47, 64, 64, 78, 78, 87, 87, 97, 97, 104, 104, 133, 133, 141, 141, 142, 142, 144, 144, 174, 174, 178, 178, 201, 201, 202, 202, 205, 205, 232, 232, 250, 250, 274, 274, 280, 280, 292, 292, 302, 302, 354, 354, 361, 361, 382, 382, 452, 452, 466, 466, 496, 496]}, "(ζ, ζ, 0)": {"ζ = 0": [-86, -86, 0, 0, 0, 27, 42, 42, 73, 78, 78, 121, 136, 136, 140, 140, 146, 148, 165, 165, 168, 168, 168, 169, 170, 205, 205, 205, 211, 213, 233, 233, 251, 251, 269, 269, 282, 287, 290, 308, 312, 320, 379, 384, 384, 395, 395, 406, 416, 430, 435, 444, 452, 452], "ζ = 1/4*": [-89, -51, 45, 48, 60, 69, 74, 82, 83, 89, 108, 110, 120, 129, 133, 137, 141, 149, 154, 156, 157, 165, 175, 183, 185, 186, 189, 207, 207, 231, 233, 250, 250, 259, 272, 275, 275, 283, 287, 300, 304, 310, 352, 358, 372, 386, 400, 423, 424, 435, 450, 452, 458, 496], "ζ = 1/2": [-98, -98, 14, 14, 62, 62, 80, 80, 93, 93, 102, 102, 108, 108, 141, 141, 141, 141, 145, 145, 155, 155, 155, 155, 184, 184, 191, 191, 245, 245, 251, 251, 268, 268, 274, 274, 277, 277, 291, 291, 309, 309, 384, 384, 394, 394, 415, 415, 420, 420, 436, 436, 452, 452]}, "(0, 0, ζ)": {"ζ = 0": [-86, -86, 0, 0, 0, 27, 42, 42, 73, 78, 78, 121, 136, 136, 140, 140, 146, 148, 165, 165, 168, 168, 168, 169, 170, 205, 205, 205, 211, 213, 233, 233, 251, 251, 269, 269, 282, 287, 290, 308, 312, 320, 379, 384, 384, 395, 395, 406, 416, 430, 435, 444, 452, 452], "ζ = 1/4*": [-76, -76, 21, 21, 36, 42, 53, 53, 66, 78, 78, 113, 121, 121, 139, 146, 146, 150, 161, 165, 165, 167, 170, 170, 185, 203, 203, 206, 210, 212, 228, 228, 242, 242, 279, 279, 281, 282, 295, 309, 310, 318, 381, 381, 382, 396, 396, 401, 420, 429, 437, 443, 452, 452], "ζ = 1/2": [-67, -67, 25, 25, 52, 52, 78, 78, 81, 81, 90, 90, 91, 91, 147, 147, 148, 148, 159, 159, 167, 167, 172, 172, 199, 199, 201, 201, 210, 210, 224, 224, 240, 240, 280, 280, 286, 286, 301, 301, 314, 314, 379, 379, 391, 391, 397, 397, 426, 426, 440, 440, 452, 452]}}, "density_of_states": {"bin_width_cm-1": 25, "percent_of_modes": [0, 2, 6, 7, 6, 9, 9, 7, 6, 4, 6, 7, 4, 0, 4, 5, 2, 5, 4, 2], "percent_imaginary": 3.5}, "mean_frequency_cm-1": null, "zero_point_energy_meV_per_atom": null, "vibrational_entropy_J_per_K_mol_atoms": null, "isochoric_heat_capacity_J_per_K_mol_atoms": null}, "structure": {"cell": {"a": 4.803, "c": 10.381}, "sites": [["Ag", "4e", 0, 0, 0.3365], ["Ni", "2a", 0, 0, 0], ["F", "4f", 0.2819, 0.2819, 0], ["F", "8j", 0.3067, 0.3067, 0.3503]], "relaxed_in": "r²SCAN+U (U = 2.4 eV on Ni)", "starting_structure": "a calculated one from the Alexandria database"}, "ground_state": {"method": "r²SCAN+U", "program": "our DFT code", "energy_above_hull_meV_per_atom": 50, "magnetic_order": "ferrimagnetic", "kind_of_order_is_decided_in_this_method": false}, "notes_on_the_results": {"notes": ["The imaginary modes weren't calculated again with more k-points, although too few can make one where the bands are steep.", "There are imaginary modes at 6 of the 6 wavevectors that were calculated. The lowest calculated mode is 98i cm⁻¹ at M. It has 95% of its kinetic energy on F. F moves furthest. So the crystal, as calculated, would distort at 0 K, unless zero-point motion prevents it. Heat can make such a structure stable, which harmonic phonons can't show.", "The sums over the modes don't count as values, since they need every mode to be real. With every imaginary mode, which is 3.5% of all, taken as a real one of the same size, the sums over the zone give a mean frequency of 226 cm⁻¹, a zero-point energy of 42.0 meV per atom, and at 298 K an entropy of 29.1 and a heat capacity of 22.1 J/(K·mol of atoms). The lowest gap in the spectrum runs from 320 to 344 cm⁻¹.", "It's calculated as a metal, without LO–TO splitting, so if the real crystal has a gap, the top of each band of modes may be too low.", "The remaining notes are on the crystal's structure and ground state.", "The crystal comes out as a metal with its U, which suits insulators: a U favours moments, and an order of charges or orbitals that would open a gap can be missed."]}, "run_times": {"this_property": ["Our DFT code, r²SCAN+U single point, 42 runs (spin-polarised): from 27 s (18 atoms, 256 k-points) to 6.2 min (36 atoms, 128 k-points) on 16 vCPUs (AMD EPYC), summing to 95 min.", "phonopy, phonon spectrum and thermal properties from given force constants (18 atoms): 2 s on 4 vCPUs (AMD EPYC).", "phonopy, phonon density of states from given force constants (18 atoms): 2 s on 4 vCPUs (AMD EPYC).", "phonopy, phonon dispersion from given force constants (18 atoms): 2 s on 4 vCPUs (AMD EPYC).", "Together these used 25 vCPU-hours."]}}